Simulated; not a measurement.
{"reaction": "HfCl3(NSi2H6) → HfCl3 + NSi2H6", "what": "Loss of NSi2H6 from trichloro(disilylamido)hafnium as a radical, in the gas", "ligands": {"NSi2H6": "disilylamido"}, "about": "Each species is calculated as one uncharged molecule in vacuum, in its lowest form found, whatever its form in a real solid, liquid or vapour. Molecules are chosen to fill series, and some have never been made.", "series": ["Loss of NSi2H6 from MCl3(NSi2H6) as a radical, in the gas", "Loss of X from HfCl3X as a radical, in the gas"], "method": {"program": "The DFT code, in Gaussian basis sets, with all electrons and scalar relativity (X2C).", "structures": "Shapes, conformers and spins were searched with the learned potential OrbMol-v2. The lowest few of each spin were then relaxed in PBE0-D3(BJ), which also gave the harmonic vibrations. That used x2c-TZVPPall on C and H, and the energies' basis on other atoms.", "energies": "Single points on those structures, each with a search for lower electronic states, in x2c-TZVPPall (quadruple zeta from K on) with added diffuse functions, and with no counterpoise correction. Open shells are unrestricted, and so is a singlet where that lowers it. Each species has the spin that is lowest in ωB97M-V, which is the main method. ωB97M(2) is a double hybrid. Its second-order term can fail badly for a partly filled d shell, above all in the first row.", "CCSD(T)": "On restricted Hartree–Fock orbitals, in x2c-TZVPPall, plus MP2's change on going to x2c-QZVPPall with added diffuse functions. Hf to Hg instead have cc-pwCVTZ-PP and cc-pwCVQZ-PP, with core potentials. The valence is correlated, with any shells just under it, and the rest is frozen. It isn't extrapolated to a complete basis.", "thermal_terms": "An ideal gas at 1 bar, of rigid rotors with PBE0-D3(BJ)'s unscaled harmonic vibrations. The entropy of modes under about 100 cm⁻¹ is damped by Grimme's formula. Only one conformer counts, so entropies and free energies of floppy molecules are rough. All the methods share these terms, and the spin–orbit shift.", "charges_and_bond_orders": "Intrinsic charges and spin populations come from the DFT code's own form of intrinsic atomic orbitals, and bond orders are Wiberg–Mayer indices in similar orbitals.", "spin_orbit_coupling": "Its shift is that of self-consistent two-component PBE0, in a triple-zeta basis with spin–orbit core potentials on heavy atoms. A light degenerate radical has its first-order lowering instead, and a free F, Cl or Br atom has its hydride's shift plus that lowering (an atom's from the DFT code's built-in PBE atom)."}, "check_against_measurements": "This reaction counts as unchecked, as the check had too few cases like it. On 30 measured transition metals' bond enthalpies (nearly all to F, Cl or methyl, and none of them to Zr or Hf), ωB97M-V is off by a mean of 18 kJ/mol (4.8%), and passes the marks that were set beforehand.", "check_of_the_search": "Of 139 random reactions that were searched again, with 2.5 times the effort and other random starts, 0 of 263 species and 2 of 32 saddles came out over 4 kJ/mol lower. The largest fall in a barrier was 41 kJ/mol (13%). The reaction enthalpies moved by a mean of 0.1 kJ/mol (0.04%). That leaves out 1 whose repeat hadn't ended.", "products_less_reactants": {"enthalpy_at_298_K_kJ_per_mol": {"ωB97M-V": 479.0, "PBE0-D3(BJ)": 467.9, "r²SCAN-D4": 458.2, "ωB97M(2)": 489.5, "CCSD(T)": 490.2}, "agreement": "The 5 values agree on its sign. They span 32 kJ/mol, or 7% of ωB97M-V's.", "its_parts_kJ_per_mol": {"ωB97M-V electronic energy": 488.6, "spin–orbit shift": -0.5, "PBE0-D3(BJ) zero-point energy": -10.4, "heating to 298 K": 1.3}, "PBE0-D3(BJ)_entropy_at_298_K_J_per_mol_K": 191, "ωB97M-V_Gibbs_energy_at_1_bar_kJ_per_mol": {"298 K": 422, "500 K": 383, "700 K": 344}, "D3(BJ)_dispersion's_part_of_PBE0's_value_kJ_per_mol": 20.6}, "the_broken_bond_in_PBE0-D3(BJ)": {"ligand": "NSi2H6", "distances_Å": {"Hf–N": 1.996}, "bond_order": 1.02, "relaxed_force_constant_N_per_m": 296, "ligand's_intrinsic_charge_e": -0.27, "ligand's_Bader_charge_e": -0.54, "electronic_energy_to_part_the_unrelaxed_fragments_kJ_per_mol": 511, "their_relaxation_afterwards_kJ_per_mol": {"the rest": -23, "the ligand": -12}}, "ceilings_on_the_rate": {"method": "A rough ceiling, as no path was searched: the equilibrium constant, times the rate at which the two products would rejoin if every collision of hard spheres 5 Å across did so, and at most kT/h. A barrier to rejoining, a change of spin or the need to line up makes the real rate lower, perhaps by powers of ten. It's the forward rate alone, in the high-pressure limit, so a small molecule at a reactor's pressure can be far slower, and a surface far faster. The rates aren't checked against measurements, and an error of 10 kJ/mol changes one 8-fold at 300 °C. The methods share their entropies, whose error can be tenfold too, and isn't in the spread.", "200 °C": {"log10_of_the_rate_per_s": {"ωB97M-V": -33.1, "PBE0-D3(BJ)": -31.9, "r²SCAN-D4": -30.9, "ωB97M(2)": -34.3, "CCSD(T)": -34.4}, "spread_across_methods_in_powers_of_ten": 3.5, "in_ωB97M-V": {"set_by": "the products' parting", "ΔH_kJ_per_mol": 477, "log10_of_the_prefactor_of_exp(−ΔH/RT)_per_s": 19.5}}, "300 °C": {"log10_of_the_rate_per_s": {"ωB97M-V": -24.0, "PBE0-D3(BJ)": -22.9, "r²SCAN-D4": -22.1, "ωB97M(2)": -24.9, "CCSD(T)": -25.0}, "spread_across_methods_in_powers_of_ten": 2.9, "in_ωB97M-V": {"set_by": "the products' parting", "ΔH_kJ_per_mol": 476, "log10_of_the_prefactor_of_exp(−ΔH/RT)_per_s": 19.4}}, "400 °C": {"log10_of_the_rate_per_s": {"ωB97M-V": -17.5, "PBE0-D3(BJ)": -16.6, "r²SCAN-D4": -15.9, "ωB97M(2)": -18.3, "CCSD(T)": -18.4}, "spread_across_methods_in_powers_of_ten": 2.5, "in_ωB97M-V": {"set_by": "the products' parting", "ΔH_kJ_per_mol": 474, "log10_of_the_prefactor_of_exp(−ΔH/RT)_per_s": 19.3}}}, "species": [{"species": "HfCl3(NSi2H6)", "name": "trichloro(disilylamido)hafnium", "formula": "H6Cl3HfNSi2", "spin": "singlet", "starts_relaxed": {"by the learned potential": 16, "by DFT, until clearly higher": 1}, "in_PBE0-D3(BJ)": {"bonds_to_the_centre": [{"ligand": "Cl", "count": 2, "distances_Å": {"Hf–Cl": 2.325}, "bond_order": 1.01, "relaxed_force_constant_N_per_m": 241, "ligand's_intrinsic_charge_e": -0.34}, {"ligand": "Cl", "count": 1, "distances_Å": {"Hf–Cl": 2.314}, "bond_order": 1.07, "relaxed_force_constant_N_per_m": 251, "ligand's_intrinsic_charge_e": -0.31}, {"ligand": "NSi2H6", "count": 1, "distances_Å": {"Hf–N": 1.996}, "bond_order": 1.02, "relaxed_force_constant_N_per_m": 296, "ligand's_intrinsic_charge_e": -0.27}], "angles_degrees": {"Cl–Hf–Cl": [110, 113], "Cl–Hf–N": [104, 110]}, "centre's_charge_e": {"intrinsic": 1.27, "Bader": 2.44}, "dipole_moment_D": 2.03, "highest_filled_level_eV": -8.37, "orbital_gap_eV": 6.73, "zero_point_energy_kJ_per_mol": 157.3, "entropy_at_298_K_J_per_mol_K": 482, "strongest_harmonic_infrared_bands_[cm⁻¹,km/mol]": [[386, 168], [900, 448], [924, 681], [984, 201], [2232, 375]], "atoms_Å": "Hf 0.000 0.000 0.000; Cl -1.121 -1.762 1.020; Cl -1.488 1.296 -1.210; Cl 1.165 1.324 1.515; Si 2.467 -1.721 -0.658; N 1.252 -0.709 -1.384; Si 1.249 -0.437 -3.108; H 2.124 -1.702 0.798; H 3.833 -1.177 -0.845; H 2.403 -3.116 -1.156; H 1.388 1.008 -3.406; H -0.006 -0.946 -3.712; H 2.406 -1.173 -3.687"}}, {"species": "HfCl3", "name": "hafnium trichloride", "formula": "Cl3Hf", "spin": "doublet", "⟨S²⟩_in_ωB97M-V": 0.751, "starts_relaxed": {"by the learned potential": 16, "by DFT, until clearly higher": 5}, "in_PBE0-D3(BJ)": {"bonds_to_the_centre": [{"ligand": "Cl", "count": 3, "distances_Å": {"Hf–Cl": 2.307}, "bond_order": 1.06, "relaxed_force_constant_N_per_m": 251, "ligand's_intrinsic_charge_e": -0.33}], "angles_degrees": {"Cl–Hf–Cl": [120]}, "centre's_charge_e": {"intrinsic": 1.0, "Bader": 1.93}, "centre's_intrinsic_spin_population": 1.05, "dipole_moment_D": 0.0, "highest_filled_level_eV": -6.13, "orbital_gap_eV": 3.63, "zero_point_energy_kJ_per_mol": 8.3, "entropy_at_298_K_J_per_mol_K": 347, "strongest_harmonic_infrared_bands_[cm⁻¹,km/mol]": [[393, 173]], "atoms_Å": "Hf 0.000 0.000 0.000; Cl 0.525 -2.243 0.124; Cl -2.089 0.659 -0.722; Cl 1.567 1.585 0.594"}}, {"species": "NSi2H6", "name": "disilylaminyl radical", "formula": "H6NSi2", "smiles": "[SiH3][N][SiH3]", "spin": "doublet", "⟨S²⟩_in_ωB97M-V": 0.754}], "run_times": ["search over shapes, conformers and spins, with the learned potential OrbMol-v2, 3 runs (4 to 13 atoms): 13 to 38 s each on 4 vCPUs (AMD EPYC).", "PBE0-D3(BJ) relaxations and vibrations, in the DFT code (13 atoms): 319 s on 8 vCPUs (AMD EPYC).", "single points in four functionals, with PBE0's charges and bond orders, in the DFT code (13 atoms): 136 s on 8 vCPUs (AMD EPYC).", "PBE0-D3(BJ) relaxations and vibrations, in the DFT code, 2 runs (4 to 9 atoms): 34 to 500 s each on 4 vCPUs (AMD EPYC).", "single points in four functionals, with PBE0's charges and bond orders, in the DFT code, 2 runs (4 to 9 atoms): 33 to 69 s each on 4 vCPUs (AMD EPYC).", "PBE0 single points without and with spin–orbit coupling, in the DFT code (13 atoms): 22 s on 8 vCPUs (AMD EPYC).", "CCSD(T) in a triple-zeta basis, and MP2 in a quadruple-zeta one, in the DFT code (13 atoms): 419 s on 16 vCPUs (AMD EPYC).", "PBE0 single points without and with spin–orbit coupling, in the DFT code, 2 runs (4 to 9 atoms): 28 to 111 s each on 4 vCPUs (AMD EPYC).", "CCSD(T) in a triple-zeta basis, and MP2 in a quadruple-zeta one, in the DFT code, 2 runs (4 to 9 atoms): 49 to 118 s each on 8 vCPUs (AMD EPYC).", "PBE0-D3(BJ) single points of the two unrelaxed fragments, in the DFT code (4 atoms): 21 s on 4 vCPUs (AMD EPYC)."]}